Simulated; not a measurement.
{"title": "A matched pair for the selective deposition of Ru: Ru(EtCp)(NC₄H₄), with no inhibitor, on TiN(100) and on SiO₂", "precursor": "Ru(EtCp)(NC₄H₄) [(ethylcyclopentadienyl)(pyrrolyl)ruthenium]", "co-reactant": "H₂ [hydrogen]", "series": ["Selective deposition: Ru(EtCp)(NC₄H₄) [(ethylcyclopentadienyl)(pyrrolyl)ruthenium], with no inhibitor, on two surfaces. The first is each member in turn, and the second is amorphous SiO₂ with 4.1 OH per nm²", "Selective deposition: each precursor, with no inhibitor, on two surfaces. The first is bare TiN(100), and the second is amorphous SiO₂ with 4.1 OH per nm²"], "method": "Plane-wave PAW DFT, on periodic slabs. Learned potentials quenched any glass and proposed the poses and paths, and r²SCAN+rVV10 refined the lowest, so it gives the structures, bond lengths and charges. The other functionals' energies are single points on those structures, with hybrids only where the slab has a gap. A lower pose or path may exist, and only a few sorts of first reaction were searched.", "known_errors": "Such calculations failed our test of whether they predict a measured selectivity. A kinetic rule, which we fixed beforehand, turned their energies into a call of growth on one surface, on the other, or with no selectivity. It was right for 22 of 50 published cases (44%), where always saying “no selectivity” is right for 25. Of the 25 selective cases it got 6 and had 3 backwards, and it called 9 of the other 25 selective. Where all the functionals agreed it was right for 19 of 38. On 24 further cases it got 11, as does that same guess. This tests the slabs, the energies and that rule together, and says nothing of any one energy's accuracy. The simpler comparisons of rates that are given here weren't tested themselves, and neither they nor the methods' agreement should be read as a forecast of whether or where a film grows. Each surface is one small, ideal patch, which is taken to stay as it is. A rate is that of the most reactive site that was found, however scarce, so a face with few such sites can seem as reactive as one with many. Steps, grain boundaries, dirt, later reactions, the precursor's decomposition in the gas and the growth of nuclei are left out, so a ratio of first steps' rates isn't a film's selectivity. This method's transition states missed our check against measurements: r²SCAN+rVV10 put 18 of 19, mostly of small molecules on silicon and metals, lower against the gas than experiments do, and was off by 0.38 eV on average (76% of their mean size, or 3.7 decades in a rate at 250 °C), and rev-vdW-DF2 by 0.30 eV (59%). A second check judged r²SCAN+rVV10's mean errors by pass marks that we fixed beforehand. Its measurements are mostly of small molecules, and its desorptions mostly of weakly bound ones, near 200 K. The 55 free-energy barriers to desorption from metals were 22% off, mostly too high, which passes, but is no better than guessing one value for all (rev-vdW-DF2 was 30% off, mostly too low, and misses). Without Au and Ag r²SCAN+rVV10's error is 32%, which would miss. The 31 on bare oxides and graphite were 18% off, which passes (rev-vdW-DF2 was 29% off, and misses). The 20 prefactors of desorption were 1.5 decades off, mostly too high, which only just passes, but is no better than guessing one value for all. The 16 free-energy barriers to a first reaction on metals were 26% off, mostly too low, which misses (rev-vdW-DF2 was 26% off, mostly too low, and misses). The 14 free-energy barriers to a layer's decomposition on metals were 51% off, mostly too high, which misses, and is no better than guessing one value for all (rev-vdW-DF2 was 50% off, and misses). The worst was four times too high, in a perfect layer that left its fragments no free site, and 3 more layers gave no value. The 10 chances that a precursor reacts at a collision were 4.2 decades off, too high in 8, which misses, and is no better than guessing one value for all (rev-vdW-DF2 was 4.0 decades off, too high in 8, and misses). About half of those references are our estimates from the dose that saturates a face, whereas the calculation is for its best site. The 12 chances that H₂ or CH₄ reacts at a collision with a metal were 1.6 decades off, too high in 12, which passes (rev-vdW-DF2 was 1.0 decades off, too high in 10, and passes). The 43 full layers' densities were 27% off, which misses. On metals the outcome was right for 42 of 43 molecules that react on heating, and 18 of 27 that leave whole, which misses. Another 5 of its slowest cases hadn't ended. No rate was checked for a precursor of Mo, Ru or Hf, on a native oxide, or for any precursor on a layer. The SiO₂ slab isn't in its lowest form. The values here count from the slab as it was prepared, unless they say otherwise.", "definitions": "Energies are electronic ones, in eV, with no zero-point term. A binding energy, a top and a reaction energy count from the surface and the molecule apart, and are negative where they lie lower. A reaction's top is its highest saddle, or what stands in for one, and its products may lie higher still. Its barrier is that top above the whole molecule's bound state, as it's given. No barrier was searched between that state and the gas or a path's start, so the desorption barrier is taken as the binding's size. A reaction's values are those of the site where its path was followed, and its product may lie lower at another. A table of the fastest reaction's rates takes each method's own fastest at each temperature. A star marks what is bound to the surface, and ·H a molecule or ligand that has taken up a hydrogen.", "rates": {"about": "Rates are by transition-state theory, from each named method's energies on r²SCAN+rVV10's structures, with a value for each temperature. The spread is the range of the methods' logarithms. rev-vdW-DF2 and optB88-vdW are close kin, so their agreement shows little. Gases are ideal, with their translation, rigid rotation, symmetry number and spin. Calculated vibrations are r²SCAN+rVV10's harmonic ones, of the whole molecule and of the surface's light atoms that it engages. A small imaginary one counts as real, and any under 50 cm⁻¹ is raised to that. Estimated vibrations come from a rule of ours, which turns a gas's rigid motions into soft vibrations and is fitted to calculated ones, so their prefactors are only typical ones. On 919 calculated states, most of them outside that fit, it misses the free energy's thermal part by 12% on average (about 13-fold in a rate at 280 °C), and by far more with bulky ligands, so it's shifted to match a like calculated state where there is one. Where H₂ meets a precursor's fragment, the estimate for a top or an added product is instead the median of the like calculated ones, which misses those by 7% on average. Every site is taken to cover 0.2 nm², to match the calculated one, to ignore its neighbours and to trap each molecule that strikes it while it's empty. Desorption follows from that by detailed balance. “At once” marks a constant over kT/h, about 10¹³ s⁻¹, where this theory fails and no spread is given. A reaction's rate is how fast an unreacted site is converted for good, if that were its only reaction. A product can fall back until its by-product leaves, or until a further step uses it up, which is assumed to take a second. Only the time that a site spends unreacted is counted, unless a reaction's note says otherwise, so a rate can exceed that step's. An H atom that splits off an arriving molecule on a metal is assumed not to return. The rate includes the wait for a molecule, so it can't exceed the collisions, and methods that all reach that limit may still differ on the barrier. Tunnelling, other conformers and a weakly bound molecule's free gliding are left out, so the spread isn't the whole error. These are single steps on an ideal face, and not rates of growth.", "celsius": [150, 250, 350], "pressures_Pa": {"precursor": 10, "co-reactant": 100}}, "surfaces": {"TiN(100)": {"is": "bare TiN(100)", "work_function_eV": {"r²SCAN+rVV10": 2.79}}, "SiO₂": {"is": "amorphous SiO₂ with 4.1 OH per nm²", "note": "This is one patch of 1.5 nm² of one glass, whose sites differ from each other and from other patches'. It has strained small rings, and hollows about 5 Å deep.", "slab's_band_edges_from_the_vacuum_eV": {"r²SCAN+rVV10": {"highest_filled": -8.15, "lowest_empty": -1.93}, "HSE06-D3(BJ)": {"highest_filled": -9.09, "lowest_empty": -1.75}}}}, "precursor_on_the_clean_surfaces": {"TiN(100)": {"cell": "1.16 nm², 104 atoms before the gas, 3×3 k-points and 510 eV", "doubts": ["Some of these results are doubtful; see the notes after them."], "whole_molecule": {"held_by": "1 bond between its N and the face's Ti", "shortest_distances_Å": {"its N to the face's Ti": 2.24}, "bader_charge_of_the_bound_molecule_e": -0.11, "binding_energy_eV": {"r²SCAN+rVV10": -1.65, "rev-vdW-DF2": -1.42, "optB88-vdW": -1.66, "spread": "0.24 eV (15%)"}, "vibrations": "calculated", "desorption": {"log10_prefactor_per_second_at_250_C": 18.3, "log10_rate_constant_per_second": {"r²SCAN+rVV10": [-0.3, 3.2, 5.6], "rev-vdW-DF2": [2.3, 5.4, 7.4], "optB88-vdW": [-0.5, 3.1, 5.5], "spread": [2.8, 2.3, 1.9]}}}, "fastest_reaction_by_r²SCAN+rVV10_at_250_C": {"equation": "Ru(EtCp)(NC₄H₄) → Ru(EtCp)* + NC₄H₄*", "doubts": ["Its top is the highest structure on the lowest way through all that DFT's search calculated, and may be no true saddle.", "Some of these results are doubtful; see the notes after them."], "sort": "scission of its Ru–NC₄H₄ bond", "lengths_at_its_top_Å": {"Ru–N, parting": 2.97, "Ru–C, parting": 3.17}, "bader_charge_of_the_gas's_atoms_at_its_end_e": -0.99, "barrier_eV": {"r²SCAN+rVV10": 1.11, "rev-vdW-DF2": 1.14, "optB88-vdW": 1.07, "spread": "0.07 eV (6%)"}, "top_eV": {"r²SCAN+rVV10": -0.54, "rev-vdW-DF2": -0.28, "optB88-vdW": -0.59, "spread": "0.31 eV (57%)"}, "reaction_energy_eV": {"r²SCAN+rVV10": -2.56, "rev-vdW-DF2": -2.2, "optB88-vdW": -2.53, "spread": "0.36 eV (14%)"}, "vibrations": "calculated and estimated", "log10_prefactor_per_second_at_250_C": 13.2, "notes_on_the_results": {"doubts": ["An approximate top stands in for its transition state, so its rate is rough.", "A stretch of that way, between two like minima, has no located saddle, and a higher one may lie there.", "Its reaction energy is that of a lower form of the product, to which no way was calculated."]}}, "log10_rate_of_the_fastest_reaction_per_site_per_second": {"r²SCAN+rVV10": [2.6, 2.8], "rev-vdW-DF2": [-0.3, 1.0, 0.7], "optB88-vdW": [0.6, 2.9, 3.2]}, "other_reactions": [{"equation": "Ru(EtCp)(NC₄H₄) → C₁₁H₁₂NRu* + H*, by C–H scission, with the H going to the face's N", "doubts": ["Some of these results are doubtful; see the notes after them."], "r²SCAN+rVV10": {"top_eV": -0.65, "reaction_energy_eV": -0.91}, "notes_on_the_results": {"doubts": ["At 250 °C its product mostly falls back.", "On its path the molecule comes near its periodic image, so the values include that contact."]}}, {"equation": "Ru(EtCp)(NC₄H₄) → C₁₁H₁₂NRu* + H*, by C–H scission, on the face's metal atoms", "doubts": ["Some of these results are doubtful; see the notes after them."], "r²SCAN+rVV10": {"top_eV": -0.53, "reaction_energy_eV": -1.63}, "notes_on_the_results": {"doubts": ["Its path passes through a minimum at -2.63 eV in r²SCAN+rVV10, and its rate includes the wait there, with another state's vibrations standing in for that minimum's."]}}, {"equation": "Ru(EtCp)(NC₄H₄) → Ru(NC₄H₄)* + EtCp*", "doubts": ["Some of these results are doubtful; see the notes after them."], "r²SCAN+rVV10": {"top_eV": 0.01, "reaction_energy_eV": -1.71}, "notes_on_the_results": {"doubts": ["Its path passes through a minimum at -2.60 eV in r²SCAN+rVV10, and its rate includes the wait there, with another state's vibrations standing in for that minimum's.", "On its path the molecule comes near its periodic image, so the values include that contact."]}}], "notes_on_the_results": {"doubts": ["The lowest pose, at -2.58 eV in r²SCAN+rVV10, has one of the molecule's own bonds open. It isn't taken as the bound molecule, as a reaction's path opens such a bond on its way. That can be easy, and a molecule that settles in that pose is held more firmly, and may face higher barriers, than is given."]}}, "SiO₂": {"cell": "1.45 nm², 101 atoms before the gas, 1×1 k-points and 540 eV", "whole_molecule": {"held_by": "2 hydrogen bonds between its N and the face's H", "shortest_distances_Å": {"its N to the face's H": 1.61}, "bader_charge_of_the_bound_molecule_e": 0.1, "binding_energy_eV": {"r²SCAN+rVV10": -1.49, "rev-vdW-DF2": -1.44, "optB88-vdW": -1.76, "HSE06-D3(BJ)": -1.63, "ωB97M-V": -1.49, "spread": "0.32 eV (21%)"}, "vibrations": "calculated", "desorption": {"log10_prefactor_per_second_at_250_C": 18.8, "log10_rate_constant_per_second": {"r²SCAN+rVV10": [2.0, 5.2, 7.4], "rev-vdW-DF2": [2.6, 5.7, 7.8], "optB88-vdW": [-1.1, 2.7, 5.3], "HSE06-D3(BJ)": [0.4, 3.9, 6.3], "ωB97M-V": [2.0, 5.3, 7.4], "spread": [3.7, 3.0, 2.5]}}}, "fastest_reaction_by_r²SCAN+rVV10_at_250_C": {"equation": "O–H* + Ru(EtCp)(NC₄H₄) → O–Ru(EtCp)* + pyrrole", "doubts": ["Its rate, and any one energy for its whole equation, let the by-product leave as the product takes its settled form, which has more bonds to the face. No barrier to that was searched for, so the rate is an upper limit."], "sort": "exchange of its NC₄H₄ with the face's O–H", "lengths_at_its_top_Å": {"O–H, parting": 1.65, "H–N, forming": 1.05, "Ru–O, forming": 2.64}, "barrier_eV": {"r²SCAN+rVV10": 1.04, "rev-vdW-DF2": 1.03, "optB88-vdW": 0.98, "HSE06-D3(BJ)": 1.23, "ωB97M-V": 1.16, "spread": "0.25 eV (24%)"}, "top_eV": {"r²SCAN+rVV10": -0.46, "rev-vdW-DF2": -0.41, "optB88-vdW": -0.78, "HSE06-D3(BJ)": -0.4, "ωB97M-V": -0.33, "spread": "0.45 eV (98%)"}, "reaction_energy_with_the_by_product_in_the_gas_eV": {"r²SCAN+rVV10": 0.42, "rev-vdW-DF2": 0.45, "optB88-vdW": 0.11, "HSE06-D3(BJ)": 0.37, "ωB97M-V": 0.42, "spread": "0.34 eV (81%)"}, "vibrations": "calculated", "log10_prefactor_per_second_at_250_C": 12.6, "notes_on_the_results": {"doubts": ["A path with a saddle 0.73 eV lower was passed over, for its poorer product or its other stages."]}}, "log10_rate_of_the_fastest_reaction_per_site_per_second": {"r²SCAN+rVV10": [-3.6, -0.5, 0.1], "rev-vdW-DF2": [-3.3, -0.7, -0.1], "optB88-vdW": [-3.1, 1.0, 2.6], "HSE06-D3(BJ)": [-4.6, -0.4, 0.3], "ωB97M-V": [-3.5, -0.5, -0.2], "spread": [1.5, 1.7, 2.8]}, "other_reactions": [{"equation": "O–H* + Ru(EtCp)(NC₄H₄) → O–Ru(NC₄H₄)* + EtCpH", "doubts": ["Its rate, and any one energy for its whole equation, let the by-product leave as the product takes its settled form, which has more bonds to the face. No barrier to that was searched for, so the rate is an upper limit.", "Some of these results are doubtful; see the notes after them."], "r²SCAN+rVV10": {"top_eV": 0.42, "reaction_energy_with_the_by_product_in_the_gas_eV": 1.74}, "notes_on_the_results": {"doubts": ["Another proposed path, which might be lower, came to nothing in DFT."]}}]}}, "co_reactant_on_the_clean_surface": {"TiN(100)": {"cell": "1.16 nm², 104 atoms before the gas, 3×3 k-points and 510 eV", "whole_molecule": {"held_by": "no bond or hydrogen bond, going by distances", "shortest_distances_Å": {"its H to the face's Ti": 2.24}, "bader_charge_of_the_bound_molecule_e": -0.02, "binding_energy_eV": {"r²SCAN+rVV10": -0.18, "rev-vdW-DF2": -0.12, "optB88-vdW": -0.13, "spread": "0.06 eV (33%)"}, "vibrations": "calculated", "desorption": {"log10_rate_constant_per_second": {"r²SCAN+rVV10": ["at once", "at once", "at once"], "rev-vdW-DF2": ["at once", "at once", "at once"], "optB88-vdW": ["at once", "at once", "at once"]}}}, "fastest_reaction_by_r²SCAN+rVV10_at_250_C": {"equation": "H₂ → H* + H*, on the face's metal atoms", "doubts": ["Some of these results are doubtful; see the notes after them."], "sort": "scission of its H–H bond on the face's metal atoms", "lengths_at_its_top_Å": {"H–H, parting": 1.4}, "bader_charge_of_the_gas's_atoms_at_its_end_e": -1.01, "barrier_eV": {"r²SCAN+rVV10": 1.18, "rev-vdW-DF2": 1.27, "optB88-vdW": 1.26, "spread": "0.09 eV (8%)"}, "top_eV": {"r²SCAN+rVV10": 1.01, "rev-vdW-DF2": 1.16, "optB88-vdW": 1.13, "spread": "0.15 eV (15%)"}, "reaction_energy_eV": {"r²SCAN+rVV10": 0.34, "rev-vdW-DF2": 0.64, "optB88-vdW": 0.52, "spread": "0.30 eV (88%)"}, "vibrations": "calculated", "log10_prefactor_per_second_at_250_C": 12.2, "notes_on_the_results": {"doubts": ["By r²SCAN+rVV10 at 250 °C its H could return within a second, so its rate holds only if that H is carried off."]}}, "log10_rate_of_the_fastest_reaction_per_site_per_second": {"r²SCAN+rVV10": [-7.3, -5.1, -3.6], "rev-vdW-DF2": [-9.1, -6.6, -4.8], "optB88-vdW": [-8.8, -6.3, -4.6], "spread": [1.8, 1.5, 1.2]}, "other_reactions": [{"equation": "H₂ → H* + H*, with one H going to the face's N", "r²SCAN+rVV10": {"top_eV": 0.68, "reaction_energy_eV": 0.59}, "notes_on_the_results": {"doubts": ["At 250 °C its product mostly falls back."]}}]}}, "comparison": {"about": "These are calculated steps on ideal slabs, and no forecast of whether or where a film grows, even where the methods agree. A rule that we built on such steps called 22 of 50 published cases of selective deposition rightly (44%), where always saying “no selectivity” gets 25. What follows comes from the same states as the rates above. The precursor's uptake is how often an empty site gains it for at least a second. Where the bound molecule stays that long, every collision is assumed to count, less any that a calculated saddle before that state turns back. Otherwise it's the collisions times the chance of its likeliest reaction that leaves its central atom there. It has a range where a product can fall back or carry that atom off, or where the whole molecule, if it ignored its neighbours, would fill most sites but leaves within a second, as the further step that uses that state up takes a second or no time. Where r²SCAN+rVV10 has a by-product leave within that second, its calculated exit is the further step, and gives no range.", "log10_of_the_precursor's_uptake_on_TiN(100)_over_that_on_SiO₂": {"r²SCAN+rVV10": ["0.0 to 5.6", 4.6, 3.6], "rev-vdW-DF2": ["-0.8 to 5.1", 3.3, 2.1], "optB88-vdW": [0.0, "0.0 to 1.6", 1.3], "spread": [5.6, 4.6, 2.3]}, "at_250_C": "By r²SCAN+rVV10, on TiN(100) the precursor is taken up by reacting (Ru(EtCp)(NC₄H₄) → C₁₁H₁₂NRu* + H*, by C–H scission, on the face's metal atoms), at about 10^4 s⁻¹. On TiN(100) the uptake is that into a deep minimum on that path, from which the rest of the reaction can be far slower. On TiN(100) that holds only if the H that it loses doesn't return. On SiO₂ the precursor is taken up by reacting (O–H* + Ru(EtCp)(NC₄H₄) → O–Ru(EtCp)* + pyrrole), at about 10^0 s⁻¹. On SiO₂ part of that reaction's way has no calculated top, so the rate may be too high. On SiO₂ that reaction may have an easier way than the one that is given, so the rate may be too low. Its calculated uptake is at least tenfold faster on TiN(100) by r²SCAN+rVV10 and rev-vdW-DF2, but left undecided between the two by optB88-vdW. It's over 1 s⁻¹ on both by optB88-vdW."}, "run_times": {"about": "Measured hours of all the calculations that this pair draws on, most of which other records share. A card is a GPU.", "programs": ["dft", "dft", "PET-MAD-S 1.6.0", "dft-python", "simple-dftd3 1.7"], "r²SCAN+rVV10": {"core_hours": 2670.9}, "rev-vdW-DF2": {"core_hours": 89.04}, "optB88-vdW": {"core_hours": 101.22}, "HSE06-D3(BJ)": {"core_hours": 53.7}, "ωB97M-V": {"core_hours": 298.14, "card_hours": 0.01}, "searches, and other runs": {"core_hours": 402.25, "card_hours": 0.16}}}